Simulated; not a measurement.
{"material": "amorphous SiO₂/largely crystalline HfO₂ with an oxide layer of Tb, at 10.9×10¹⁴ cations/cm²", "family": "thinner and thicker dipole layers between amorphous silica and largely crystalline hafnia", "design": {"dopant": "Tb", "codopant": null, "share": 50, "cations": 12}, "added_cations_1e14_per_cm2": {"Tb": 10.88}, "method": "Learned potentials made this structure. NEP89 quenched the two films, and PET-MAD relaxed them, and then, with every mass set to 25 u, melted the middle of the stack at 5000 K, held it at 3200 K for 4.5 ps, cooled it to 1400 K in 9 ps and then to 100 K, and relaxed it. r²SCAN in our DFT code at 500 eV (PAW, Γ point, dipole correction) then relaxed it for up to 12 steps, towards 0.12 eV/Å. Atoms tagged 0 stayed where the potentials put them, and those tagged 2 moved as one body. The undoped stacks' and crystalline oxides' values were calculated beforehand in our DFT code, with the same PAW files. A threshold shift is the vacuum step of a blank, which is the same stack with a layer of HfO₂, less this stack's. The learned potential is poor for open 4f shells, so it melted Y in place of Tb, and only the DFT relaxation tells the two apart. There Tb is trivalent, with its 4f electrons held in the core, so their levels are left out of the gap. The blank's layer has as many cations as this one. What HSE06 adds to the blank is taken from a blank with eight. No cell was tested for whether bonds still join the silica to the hafnia.", "check_against_measurements": "At this dose the method failed its check. With La, Al and Y, mean shifts from the blank were 0.37 V off, where predicting no shift gives 0.29, though the three came out in the measured order. From the stack with no layer, which wasn't the check's zero, they were 0.20 V off. The measured values were interpolated or scaled from other doses, and the other elements and quantities are unchecked at this one. No measured shift was compared for Tb.", "limits": "There is no silicon channel, gate metal or fixed charge, and the layer was put at the interface by hand. The potentials have no explicit long-range electrostatics. PET-MAD's energies favour large dipoles more than r²SCAN's do, so it probably exaggerates differences between layers. The slab's free faces can set its gap. The melt's height is fixed by an assumed volume for each oxide, which the added thickness mostly repeats.", "note": "This is one small glass. Its step scatters from glass to glass by 0.6 to 1.2 V, depending on the layer, so only the mean of many is a prediction. A state's shares are as our DFT code divides it among the atoms, and another division would give other shares.", "caution": "Some of these results are doubtful; see the notes after them.", "zero_of_the_shifts": "The blank only adds HfO₂ to HfO₂, which should shift nothing, yet its vacuum step lies 0.41 ± 0.05 V from that of the stack with no layer, for an unknown cause. So the zero of these shifts is unsure by about that much, and those from the blank were mostly more negative than the measured ones.", "threshold_shift_of_all_cells_V": {"mean": -0.633, "standard_error": 0.089, "cells": 128, "mean_from_the_stack_with_no_layer": -0.223}, "r2SCAN": {"vacuum_step_hafnia_less_silica_eV": -1.972, "slab_gap_eV": 3.815, "highest_filled_state_shares": {"Si": 0.0, "O": 0.93, "Hf": 0.01, "Tb": 0.06}, "lowest_empty_state_shares": {"Si": 0.0, "O": 0.39, "Hf": 0.6, "Tb": 0.0}, "threshold_shift_V": -0.589, "largest_force_left_eV_per_angstrom": 0.104, "dopants": {"Tb": {"effective_coordination_number": 5.12, "oxygen_bond_angstrom": 2.254, "share_of_its_oxygens_on_Si": 0.44, "share_of_its_oxygens_on_Hf": 0.51}}, "Si_O_Si_bridges": 40, "oxygens_on_one_Si": 16, "O_O_bonds": 0}, "structure_from_the_learned_potentials": {"cell_angstrom": [10.5, 10.5, 31.0], "elements": "Si O O O O O Si Si Si O O Si O O O O Si O Si O O Si Si O O O Si O O Si O O Si Si O Si O Si O O Si Si Si O O O O O Si O O O O O O O O O Si O O O Si O Si O Si O O O Si O Hf Hf Hf O O O O O O O O O O O O Hf Hf Hf O O Hf Hf Hf O Hf Hf O Hf Hf O O O O O Hf O O O Hf Hf O Hf O O O Hf O Hf O O O O O O O O Hf O O O O O O Hf Hf Hf O Hf O O O O O Tb O Tb O O Tb O O O O Tb O O O Tb O Tb Tb O Tb O Tb O Tb O O O Tb Tb", "tags": "111000101110100101011000000101000111100011001001010100101011011010010101222211222112211111121122212121211122111121112212211112222212212122211122111111111111111111111111111111", "positions_angstrom": [[8.342, 7.477, 13.832], [9.026, 5.414, 10.165], [4.985, 0.623, 10.46], [1.648, 9.165, 5.871], [3.771, 7.743, 5.493], [7.476, 1.032, 6.134], [9.602, 3.301, 14.527], [8.667, 5.42, 8.547], [7.251, 9.483, 12.104], [0.939, 8.926, 12.101], [5.404, 3.225, 11.523], [5.131, 8.196, 6.28], [8.875, 9.913, 12.056], [7.151, 5.95, 8.427], [3.136, 3.356, 7.436], [7.243, 1.294, 15.637], [9.757, 3.975, 6.524], [6.768, 9.309, 10.546], [4.71, 3.02, 7.408], [3.131, 2.198, 10.81], [1.818, 4.374, 9.579], [0.182, 9.459, 6.487], [2.316, 7.725, 6.189], [6.136, 0.165, 8.156], [9.752, 8.157, 6.149], [8.655, 4.036, 7.713], [6.038, 0.501, 6.596], [2.333, 0.754, 12.904], [9.465, 2.635, 5.719], [1.79, 4.634, 11.178], [4.958, 1.707, 6.47], [1.26, 6.576, 5.77], [10.224, 6.617, 6.334], [2.461, 2.232, 12.327], [8.901, 3.725, 15.991], [4.701, 2.234, 10.418], [7.12, 8.109, 12.948], [5.891, 5.716, 7.438], [1.317, 1.88, 8.738], [0.708, 3.971, 7.242], [6.446, 0.231, 9.754], [4.425, 4.126, 12.558], [0.189, 0.71, 8.896], [9.818, 6.382, 7.906], [9.235, 6.614, 12.726], [0.458, 9.828, 8.063], [9.933, 0.17, 5.771], [7.819, 6.591, 15.088], [9.016, 1.282, 6.487], [1.237, 3.288, 11.977], [6.062, 6.858, 6.264], [0.051, 0.206, 10.411], [9.345, 1.273, 8.108], [4.539, 5.926, 8.33], [3.54, 7.832, 10.127], [2.402, 7.455, 7.799], [0.802, 5.897, 11.455], [9.585, 5.311, 5.596], [10.166, 9.334, 11.226], [3.293, 4.985, 11.716], [4.741, 8.423, 7.851], [6.651, 0.264, 12.844], [9.786, 6.443, 11.178], [5.104, 2.772, 8.952], [6.349, 0.191, 16.426], [5.697, 9.625, 5.773], [1.774, 3.389, 8.307], [9.326, 8.596, 14.461], [5.662, 4.224, 6.838], [5.334, 4.937, 13.548], [3.788, 7.325, 8.606], [7.479, 1.344, 10.283], [4.392, 4.443, 25.067], [7.892, 9.696, 25.086], [6.142, 1.779, 23.971], [7.892, 0.664, 23.693], [4.323, 7.383, 19.879], [9.449, 1.203, 17.617], [6.144, 8.401, 25.455], [4.393, 3.19, 23.483], [7.896, 8.445, 23.5], [6.14, 7.029, 17.955], [7.832, 10.162, 19.747], [6.14, 5.591, 25.5], [6.139, 0.345, 25.507], [4.603, 9.905, 19.655], [7.642, 2.293, 19.653], [2.722, 5.952, 19.533], [4.395, 8.685, 21.428], [6.104, 6.322, 19.856], [6.138, 7.291, 21.741], [4.392, 0.663, 23.685], [9.447, 6.005, 20.093], [0.899, 2.892, 21.309], [4.392, 9.698, 25.082], [0.892, 0.664, 23.686], [0.892, 4.445, 25.073], [8.054, 3.206, 21.345], [4.395, 8.443, 23.499], [6.15, 0.8, 20.032], [7.891, 4.443, 25.071], [9.358, 5.716, 18.103], [2.642, 0.347, 25.503], [9.881, 4.193, 20.765], [6.132, 0.94, 17.894], [2.215, 4.396, 20.827], [2.644, 7.033, 23.98], [9.639, 3.151, 25.446], [9.782, 9.676, 21.254], [9.594, 1.969, 21.886], [2.67, 0.419, 19.638], [0.96, 8.404, 21.322], [9.645, 8.404, 25.456], [7.94, 8.79, 21.367], [2.303, 4.723, 17.993], [2.634, 9.767, 21.333], [7.893, 5.919, 23.687], [9.642, 1.782, 23.975], [7.481, 5.006, 20.596], [9.644, 7.034, 23.981], [2.644, 5.592, 25.5], [2.675, 7.263, 21.853], [7.984, 7.475, 19.761], [1.05, 9.436, 19.432], [2.616, 1.929, 21.853], [2.644, 3.152, 25.438], [0.888, 3.191, 23.489], [9.643, 0.347, 25.507], [2.642, 1.78, 23.969], [7.892, 3.192, 23.486], [9.711, 1.688, 14.21], [9.642, 5.592, 25.501], [0.894, 5.916, 23.687], [0.84, 6.829, 19.892], [0.893, 8.442, 23.499], [9.785, 0.094, 19.253], [0.892, 9.698, 25.082], [6.143, 7.034, 23.979], [6.141, 3.149, 25.44], [1.236, 8.63, 17.448], [6.169, 2.176, 21.711], [9.615, 7.204, 21.842], [4.394, 5.916, 23.682], [2.642, 8.404, 25.453], [9.742, 9.063, 17.772], [6.875, 4.615, 14.947], [4.926, 10.068, 15.982], [0.479, 4.967, 16.689], [8.364, 3.691, 13.473], [6.159, 9.882, 21.61], [8.092, 1.763, 12.329], [0.892, 1.521, 19.768], [4.652, 4.868, 19.671], [0.447, 4.168, 14.654], [0.704, 7.044, 16.165], [3.124, 9.287, 11.754], [2.76, 7.394, 17.914], [3.527, 2.984, 13.317], [9.715, 7.942, 10.502], [4.536, 8.617, 17.834], [3.041, 8.697, 13.767], [9.3, 0.033, 15.725], [2.971, 0.375, 15.234], [2.741, 10.104, 17.725], [8.169, 7.513, 17.267], [4.152, 1.957, 19.547], [1.064, 7.999, 14.175], [3.073, 2.16, 16.279], [7.716, 2.616, 17.491], [6.029, 3.894, 16.807], [1.063, 9.709, 15.668], [7.362, 9.421, 16.545], [4.177, 3.369, 21.275], [4.074, 3.307, 17.643]]}, "structure_after_r2SCAN": {"cell_angstrom": [10.5, 10.5, 31.0], "elements": "Si O O O O O Si Si Si O O Si O O O O Si O Si O O Si Si O O O Si O O Si O O Si Si O Si O Si O O Si Si Si O O O O O Si O O O O O O O O O Si O O O Si O Si O Si O O O Si O Hf Hf Hf O O O O O O O O O O O O Hf Hf Hf O O Hf Hf Hf O Hf Hf O Hf Hf O O O O O Hf O O O Hf Hf O Hf O O O Hf O Hf O O O O O O O O Hf O O O O O O Hf Hf Hf O Hf O O O O O Tb O Tb O O Tb O O O O Tb O O O Tb O Tb Tb O Tb O Tb O Tb O O O Tb Tb", "tags": "111000101110100101011000000101000111100011001001010100101011011010010101222211222112211111121122212121211122111121112212211112222212212122211122111111111111111111111111111111", "positions_angstrom": [[8.414, 7.262, 13.663], [9.098, 5.344, 10.126], [4.968, 0.541, 10.415], [1.648, 9.165, 5.871], [3.771, 7.743, 5.493], [7.476, 1.032, 6.134], [9.692, 3.139, 14.246], [8.667, 5.42, 8.547], [7.199, 9.232, 11.978], [0.946, 8.923, 12.04], [5.443, 3.101, 11.532], [5.131, 8.196, 6.28], [8.804, 9.774, 12.002], [7.151, 5.95, 8.427], [3.136, 3.356, 7.436], [7.388, 1.075, 15.28], [9.757, 3.975, 6.524], [6.747, 9.148, 10.406], [4.71, 3.02, 7.408], [3.157, 2.155, 10.767], [1.849, 4.405, 9.534], [0.182, 9.459, 6.487], [2.316, 7.725, 6.189], [6.136, 0.165, 8.156], [9.752, 8.157, 6.149], [8.655, 4.036, 7.713], [6.038, 0.501, 6.596], [2.367, 0.714, 12.834], [9.465, 2.635, 5.719], [1.86, 4.617, 11.125], [4.958, 1.707, 6.47], [1.26, 6.576, 5.77], [10.224, 6.617, 6.334], [2.473, 2.201, 12.278], [9.062, 3.478, 15.749], [4.723, 2.162, 10.388], [7.183, 7.819, 12.754], [5.891, 5.716, 7.438], [1.317, 1.88, 8.738], [0.708, 3.971, 7.242], [6.437, 0.128, 9.735], [4.461, 4.071, 12.502], [0.189, 0.71, 8.896], [9.818, 6.382, 7.906], [9.343, 6.397, 12.628], [0.458, 9.828, 8.063], [9.933, 0.17, 5.771], [7.904, 6.373, 14.906], [9.016, 1.282, 6.487], [1.282, 3.27, 11.878], [6.062, 6.858, 6.264], [0.005, 0.188, 10.399], [9.345, 1.273, 8.108], [4.539, 5.926, 8.33], [3.549, 7.8, 10.12], [2.402, 7.455, 7.799], [0.926, 5.925, 11.396], [9.585, 5.311, 5.596], [10.153, 9.298, 11.189], [3.372, 4.944, 11.632], [4.741, 8.423, 7.851], [6.471, -0.087, 12.762], [9.882, 6.38, 11.09], [5.104, 2.772, 8.952], [6.513, -0.055, 16.073], [5.697, 9.625, 5.773], [1.774, 3.389, 8.307], [9.422, 8.352, 14.277], [5.662, 4.224, 6.838], [5.343, 4.917, 13.481], [3.788, 7.325, 8.606], [7.463, 1.212, 10.31], [4.567, 4.0, 24.677], [8.068, 9.252, 24.695], [6.317, 1.335, 23.58], [8.067, 0.22, 23.302], [4.537, 7.053, 19.482], [9.633, 0.932, 17.31], [6.319, 7.958, 25.064], [4.568, 2.747, 23.092], [8.071, 8.001, 23.11], [6.327, 6.687, 17.571], [7.963, 9.71, 19.375], [6.315, 5.147, 25.109], [6.314, -0.099, 25.116], [4.767, 9.567, 19.31], [7.989, 1.77, 19.356], [2.891, 5.67, 19.243], [4.581, 8.304, 21.054], [6.273, 5.937, 19.441], [6.312, 6.861, 21.361], [4.567, 0.219, 23.295], [9.6, 5.615, 19.74], [1.084, 2.543, 20.943], [4.567, 9.254, 24.692], [1.067, 0.221, 23.296], [1.067, 4.001, 24.682], [8.251, 2.812, 20.991], [4.57, 7.999, 23.108], [6.343, 0.401, 19.686], [8.066, 3.999, 24.68], [9.474, 5.328, 17.785], [2.817, -0.096, 25.113], [10.046, 3.839, 20.488], [6.326, 0.654, 17.567], [2.378, 4.047, 20.493], [2.819, 6.59, 23.589], [9.814, 2.708, 25.055], [9.921, 9.289, 20.927], [9.792, 1.555, 21.503], [2.837, 0.091, 19.346], [1.107, 8.05, 20.948], [9.82, 7.96, 25.065], [8.1, 8.377, 21.0], [2.441, 4.441, 17.728], [2.816, 9.362, 21.004], [8.068, 5.475, 23.297], [9.816, 1.338, 23.584], [7.624, 4.555, 20.143], [9.819, 6.591, 23.59], [2.819, 5.148, 25.11], [2.836, 6.829, 21.418], [8.151, 7.074, 19.403], [1.202, 9.173, 19.144], [2.794, 1.519, 21.447], [2.818, 2.708, 25.048], [1.063, 2.748, 23.098], [9.818, -0.097, 25.117], [2.817, 1.337, 23.578], [8.067, 2.748, 23.095], [9.82, 1.531, 13.929], [9.817, 5.148, 25.11], [1.069, 5.472, 23.296], [0.964, 6.531, 19.479], [1.068, 7.998, 23.108], [9.904, -0.158, 18.963], [1.067, 9.254, 24.691], [6.318, 6.59, 23.588], [6.316, 2.706, 25.049], [1.373, 8.33, 17.187], [6.353, 1.778, 21.323], [9.784, 6.802, 21.474], [4.569, 5.473, 23.291], [2.817, 7.96, 25.062], [9.892, 8.823, 17.517], [6.944, 4.437, 14.784], [5.066, 9.869, 15.666], [0.633, 4.642, 16.418], [8.383, 3.53, 13.293], [6.327, 9.478, 21.27], [7.922, 1.521, 12.41], [1.076, 1.23, 19.389], [4.784, 4.536, 19.311], [0.503, 4.059, 14.311], [0.74, 6.763, 15.959], [3.171, 9.295, 11.657], [2.932, 7.097, 17.582], [3.53, 2.967, 13.263], [9.744, 7.888, 10.46], [4.726, 8.302, 17.437], [3.104, 8.503, 13.592], [9.498, -0.194, 15.428], [3.03, 0.108, 15.06], [2.896, 9.797, 17.406], [8.397, 7.258, 16.975], [4.32, 1.613, 19.195], [1.143, 7.668, 13.925], [2.98, 1.951, 16.041], [7.88, 2.354, 17.224], [6.146, 3.595, 16.601], [1.156, 9.396, 15.424], [7.512, 9.177, 16.213], [4.362, 3.018, 20.904], [4.156, 3.011, 17.359]]}, "notes_on_the_results": {"known_limit": "Where our DFT code holds a lanthanide's 4f shell in the core, it uses pslibrary's PAW files with an added f projector. That projector was set by agreement with VASP, so a repeat in VASP isn't wholly independent. "}, "run_times": ["melt and quench of 2 cells with the learned potential PET-MAD, 64 runs (174 atoms): 2,714 to 5,619 s each on 4 vCPUs (AMD EPYC, Intel Xeon).", "r²SCAN relaxation in our DFT code, 128 runs (174 atoms): 144 to 793 s each on 16 vCPUs (AMD EPYC, Intel Xeon).", "HSE06 single point in our DFT code, 4 runs (174 atoms): 538 to 1,112 s each on 16 vCPUs (AMD EPYC, Intel Xeon)."]}